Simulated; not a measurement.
{"formula": "Y3RhPt2InSn2", "space_group": "Amm2", "property": "orbital make-up of the electronic states", "method": {"name": "r²SCAN, with Löwdin's projections of the states", "program": "our DFT code", "known_error": "In our tests on 61 crystals, our DFT code and VASP agreed within 0.05 eV on a centre and 1 point on a share nine times in ten, but another choice of orbitals often changes a share by 10 to 60% of itself, and typically moves a centre by 0.1 eV, or by 0.3 for an early metal's d and 0.7 for a metal's p."}, "notes": ["Our DFT code projects the states on free atoms' orbitals, made orthogonal by Löwdin's method, and our own script averages over energy, so counts and shares are approximate.", "A shell's centre is the mean energy of the middle 80% of its filled states, over all its element's atoms, and its marks are the means around their 10% and 90% points. Its count includes its share of the bonds, so a formally empty shell has one too.", "Energies are from the Fermi level, and states are counted down to −12 eV, or −17 for Y 4d, In 5s, In 5p, Sn 5s and Sn 5p. A shell may have gaps between its marks, so its centre is a mean and needn't be a level. Weight in a distant band can pull a mark far out, and the centre too.", "Densities of states are of both spins, and are converged to about 5%, except beside narrow peaks and in dips. Those at the Fermi level are averaged over about 0.1 eV, so beside a steep edge they take in its tail.", "The rest of the states lies in shells that aren't named, such as most elements' outer s, or in no orbital, as between the atoms. Most metals' empty p shells aren't projected on, so their neighbours' counts and shares take in part of that weight.", "The d shell of Y is wide enough to take in part of the neighbours' states, so its weight in the filled states and at the Fermi level can be too high.", "These states are calculated without spin–orbit coupling, which would split In 5p, Pt 5d and Sn 5p."], "structure": {"cell": {"a": 3.815, "b": 13.239, "c": 7.616}, "sites": [["Y", "2a", 0, 0, 0], ["Y", "4d", 0, 0.2019, 0.3868], ["Rh", "2a", 0, 0, 0.6008], ["Pt", "4e", 0.5, 0.1672, 0.0901], ["In", "2b", 0.5, 0, 0.3337], ["Sn", "4e", 0.5, 0.1291, 0.7187]], "relaxed_in": "r²SCAN", "starting_structure": "a calculated one from the Open Quantum Materials Database"}, "values": {"filled_shells": {"Y 4d": {"electrons_per_atom": 2.0, "centre_eV": -2.62, "lower_mark_eV": -6.1, "upper_mark_eV": -0.3}, "Rh 4d": {"electrons_per_atom": 8.5, "centre_eV": -2.42, "lower_mark_eV": -4.0, "upper_mark_eV": -1.0}, "Pt 5d": {"electrons_per_atom": 9.0, "centre_eV": -3.42, "lower_mark_eV": -4.3, "upper_mark_eV": -2.3}, "In 5s": {"electrons_per_atom": 1.1, "centre_eV": -5.94, "lower_mark_eV": -7.5, "upper_mark_eV": -2.1}, "In 5p": {"electrons_per_atom": 2.3, "centre_eV": -2.48, "lower_mark_eV": -5.8, "upper_mark_eV": -0.3}, "Sn 5s": {"electrons_per_atom": 1.3, "centre_eV": -7.89, "lower_mark_eV": -9.3, "upper_mark_eV": -3.2}, "Sn 5p": {"electrons_per_atom": 2.8, "centre_eV": -2.97, "lower_mark_eV": -5.5, "upper_mark_eV": -0.5}}, "states_at_the_fermi_level_per_eV_per_atom": 0.43, "mean_states_per_eV_per_atom_in_ranges_from_the_fermi_level": {"−1.5 to 0 eV": 0.58, "−0.3 to 0 eV": 0.61, "0 to 0.3 eV": 0.39, "0 to 1.5 eV": 0.33}, "shares_at_the_fermi_level_percent": {"Y 4d": 41, "Sn 5p": 18, "In 5p": 11, "Rh 4d": 8, "Pt 5d": 8, "Sn 5s": 1, "the rest": 13}, "states_at_the_fermi_level_per_eV_per_atom_of_its_element": {"Y 4d": 0.53, "Rh 4d": 0.32, "Pt 5d": 0.14, "In 5s": 0.016, "In 5p": 0.43, "Sn 5s": 0.015, "Sn 5p": 0.34}}, "ground_state": {"method": "r²SCAN", "program": "our DFT code", "energy_above_hull_meV_per_atom": 0, "magnetic_order": "none"}, "notes_on_the_results": {"notes": ["Within 1.5 eV of the Fermi level the density of states, per eV and atom and averaged over about 0.1 eV, is highest (0.76) at −0.30 eV. It stays above half of that from −1.73 to +0.18 eV, which reaches beyond those 1.5 eV. Within 1.5 eV of the Fermi level it is lowest (0.23) at +1.00 eV."]}, "run_times": {"this_property": ["Our DFT code, r²SCAN single point with density of states (9 atoms, 324 k-points, 1,700-point k-mesh for the density of states): 54 s on 16 vCPUs (AMD EPYC)."]}}